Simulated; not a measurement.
{"material": "amorphous SiO₂/largely crystalline HfO₂ with an oxide layer of 50% Dy and 50% Ra", "family": "dipole layers between amorphous silica and largely crystalline hafnia", "design": {"dopant": "Dy", "codopant": "Ra", "share": 50}, "added_cations_1e14_per_cm2": {"Dy": 3.63, "Ra": 3.63}, "method": "Learned potentials made this structure. NEP89 quenched the two films, and PET-MAD relaxed them, and then, with every mass set to 25 u, melted the middle of the stack at 5000 K, held it at 3200 K for 4.5 ps, cooled it to 1400 K in 9 ps and then to 100 K, and relaxed it. r²SCAN in our DFT code at 500 eV (PAW, Γ point, dipole correction) then relaxed it for up to 12 steps, towards 0.12 eV/Å. Atoms tagged 0 stayed where the potentials put them, and those tagged 2 moved as one body. The undoped stacks' and crystalline oxides' values were calculated beforehand in our DFT code, with the same PAW files. A threshold shift is the vacuum step of a blank, which is the same stack with a layer of HfO₂, less this stack's. The learned potential is poor for open 4f shells, so it melted Y in place of Dy, and only the DFT relaxation tells the two apart. There Dy is trivalent, with its 4f electrons held in the core, so their levels are left out of the gap.", "check_against_measurements": "This method missed its check: for six elements, differences between mean shifts were 0.32 V off, where 0.25 was allowed and predicting no change gives 0.44. That supports a large change's direction, and not its size. The other quantities are unchecked. Measured with Dy alone, in other stacks: about −0.25 V from a 1 nm cap, of which an unknown share reached the interface (Van Elshocht et al., Journal of Vacuum Science and Technology B 27, 209, 2009). No measured shift was compared for Ra.", "limits": "There is no silicon channel, gate metal or fixed charge, and the layer was put at the interface by hand. The potentials have no explicit long-range electrostatics. PET-MAD's energies favour large dipoles more than r²SCAN's do, so it probably exaggerates differences between layers. The slab's free faces can set its gap. The melt's height is fixed by an assumed volume for each oxide, which the added thickness mostly repeats.", "note": "This is one small glass. Its step scatters from glass to glass by 0.6 to 1.2 V, depending on the layer, so only the mean of many is a prediction. A state's shares are as our DFT code divides it among the atoms, and another division would give other shares.", "caution": "Some of these results are doubtful; see the notes after them.", "zero_of_the_shifts": "The blank only adds HfO₂ to HfO₂, which should shift nothing, yet its vacuum step lies 0.26 ± 0.05 V from that of the stack with no layer, for an unknown cause. So the zero of these shifts is unsure by about that much, and those from the blank were mostly more negative than the measured ones.", "threshold_shift_of_all_cells_V": {"mean": -0.805, "standard_error": 0.084, "cells": 126, "mean_from_the_stack_with_no_layer": -0.534}, "r2SCAN": {"vacuum_step_hafnia_less_silica_eV": -1.401, "slab_gap_eV": 4.519, "highest_filled_state_shares": {"O": 0.95, "Si": 0.0, "Hf": 0.05, "Dy": 0.0, "Ra": 0.0}, "lowest_empty_state_shares": {"O": 0.4, "Si": 0.0, "Hf": 0.59, "Dy": 0.0, "Ra": 0.0}, "threshold_shift_V": -0.259, "largest_force_left_eV_per_angstrom": 0.081, "dopants": {"Dy": {"effective_coordination_number": 5.4, "oxygen_bond_angstrom": 2.249, "share_of_its_oxygens_on_Si": 0.56, "share_of_its_oxygens_on_Hf": 0.56}, "Ra": {"effective_coordination_number": 6.06, "oxygen_bond_angstrom": 2.846, "share_of_its_oxygens_on_Si": 0.17, "share_of_its_oxygens_on_Hf": 0.88}}, "Si_O_Si_bridges": 41, "oxygens_on_one_Si": 14, "O_O_bonds": 0}, "structure_from_the_learned_potentials": {"cell_angstrom": [10.5, 10.5, 30.0], "elements": "O O O O O O Si O O O O Si O Si O O O O O O Si Si O O O Si O O Si Si O O Si O O O Si Si O O O Si O Si O Si O O O O O Si Si Si O O Si Si O Si O Si O Si O O O Si O O O Si O Hf Hf O O Hf O Hf Hf O O Hf O O Hf O O O O O Hf Hf Hf O O O O O O Hf O Hf O O O Hf O Hf O Hf Hf Hf O O Hf O O O O O O Hf O O O O O O O O Hf O O O Hf Hf O O Hf Hf O O Dy Ra Ra O O Dy Dy Ra O O O O O O O Dy Ra O", "tags": "011100101001001010101011100101000010110010110100011001110010010011011101122211221122222221111111222122221222111221111121211112221121122121222111111111111111111111", "positions_angstrom": [[5.513, 0.102, 5.73], [9.58, 0.823, 10.098], [10.29, 5.727, 12.219], [6.146, 7.319, 10.71], [1.048, 9.253, 6.494], [4.401, 6.578, 8.618], [4.341, 3.471, 9.871], [0.268, 1.223, 5.689], [5.8, 1.158, 12.807], [9.171, 1.807, 7.675], [7.974, 6.078, 5.561], [0.617, 2.483, 12.706], [6.774, 4.021, 6.539], [9.333, 6.546, 8.302], [4.675, 2.079, 10.658], [2.059, 8.61, 8.807], [8.335, 0.298, 12.387], [5.366, 3.629, 8.621], [9.517, 6.631, 9.898], [2.837, 3.448, 9.18], [5.07, 7.716, 9.563], [8.251, 4.642, 6.339], [4.509, 4.53, 11.119], [7.437, 7.631, 13.04], [5.741, 3.84, 13.608], [6.03, 10.327, 8.744], [4.247, 4.987, 6.576], [6.231, 0.072, 10.323], [10.263, 1.562, 8.827], [2.307, 8.578, 10.399], [8.074, 7.434, 7.748], [4.642, 2.486, 6.322], [9.298, 1.867, 6.055], [9.106, 3.44, 5.617], [9.647, 2.582, 12.1], [2.879, 0.58, 6.229], [6.056, 1.442, 11.217], [0.319, 6.237, 10.819], [4.71, 0.629, 8.203], [7.489, 8.835, 5.634], [0.682, 3.234, 14.14], [4.408, 0.924, 6.613], [1.327, 7.492, 11.033], [1.158, 9.833, 12.851], [7.22, 0.104, 7.69], [4.677, 4.738, 12.747], [5.75, 8.758, 8.507], [9.016, 5.047, 7.729], [2.831, 7.26, 6.673], [7.757, 6.854, 16.908], [2.102, 9.844, 11.447], [1.318, 0.357, 6.609], [1.547, 7.996, 7.4], [1.5, 3.643, 10.072], [3.308, 4.682, 13.588], [1.267, 5.215, 10.036], [7.268, 7.373, 6.314], [4.265, 6.544, 6.996], [7.404, 2.274, 10.919], [5.257, 3.793, 7.008], [1.049, 0.831, 8.146], [6.004, 7.556, 12.319], [5.643, 7.14, 6.354], [7.098, 10.354, 6.079], [1.671, 3.027, 11.581], [3.895, 8.336, 10.507], [0.276, 7.023, 7.682], [8.754, 1.441, 11.377], [5.156, 6.302, 12.924], [0.243, 2.997, 9.345], [8.124, 0.929, 5.417], [9.005, 7.63, 16.257], [6.29, 1.609, 19.191], [0.412, 1.918, 24.152], [0.413, 7.173, 24.151], [5.665, 3.072, 24.574], [8.629, 8.775, 15.233], [3.937, 0.678, 20.321], [9.166, 8.323, 24.575], [9.163, 9.758, 23.047], [0.3, 5.751, 20.438], [9.23, 9.857, 20.956], [2.158, 8.321, 24.577], [7.412, 7.175, 24.156], [7.412, 0.669, 22.566], [3.912, 0.669, 22.564], [2.163, 4.508, 23.054], [5.663, 8.323, 24.583], [9.163, 5.881, 24.524], [5.607, 10.088, 20.904], [0.225, 10.445, 18.797], [0.706, 5.227, 18.436], [2.375, 3.598, 15.032], [1.104, 6.55, 16.949], [7.467, 0.507, 20.413], [5.778, 4.347, 20.845], [7.416, 3.395, 22.759], [3.913, 5.92, 22.569], [0.416, 5.912, 22.571], [3.766, 2.583, 19.696], [0.414, 3.386, 22.762], [3.912, 7.171, 24.155], [5.66, 0.631, 24.521], [2.162, 9.756, 23.046], [3.572, 2.046, 14.539], [0.412, 8.636, 22.752], [2.165, 5.879, 24.525], [5.664, 4.512, 23.05], [2.483, 7.828, 17.267], [9.9, 8.718, 19.395], [5.396, 2.762, 16.837], [5.662, 9.76, 23.052], [9.166, 4.51, 23.053], [5.464, 3.536, 18.826], [4.011, 4.891, 18.402], [9.198, 4.649, 20.931], [6.986, 7.862, 18.459], [3.948, 0.055, 18.466], [2.161, 3.068, 24.582], [8.747, 7.018, 19.665], [3.913, 3.394, 22.765], [8.924, 1.817, 20.127], [2.031, 4.855, 20.74], [2.334, 3.759, 18.785], [5.099, 0.087, 15.191], [9.162, 0.628, 24.519], [3.914, 8.643, 22.766], [0.412, 0.662, 22.567], [6.116, 6.983, 19.939], [7.763, 9.689, 18.778], [7.412, 5.922, 22.571], [10.013, 6.539, 15.531], [7.381, 5.472, 20.437], [9.163, 3.071, 24.579], [5.661, 5.881, 24.524], [10.06, 8.126, 17.414], [7.413, 1.925, 24.148], [0.278, 1.025, 20.479], [7.412, 8.643, 22.765], [2.161, 0.626, 24.518], [3.912, 1.921, 24.15], [5.638, 2.25, 14.869], [2.17, 10.372, 20.849], [7.248, 4.494, 18.658], [7.228, 9.999, 13.958], [9.139, 2.982, 17.575], [3.584, 7.243, 20.084], [5.316, 8.905, 12.927], [2.186, 9.416, 14.057], [9.479, 7.228, 13.42], [3.902, 0.049, 13.297], [4.561, 6.8, 15.693], [10.35, 8.988, 12.797], [1.014, 0.946, 13.076], [2.256, 5.451, 15.878], [5.557, 8.583, 17.393], [7.324, 1.307, 15.495], [0.876, 7.62, 20.053], [0.947, 2.572, 19.574], [5.836, 0.289, 17.312], [1.982, 10.448, 16.747], [1.985, 2.938, 16.968]]}, "structure_after_r2SCAN": {"cell_angstrom": [10.5, 10.5, 30.0], "elements": "O O O O O O Si O O O O Si O Si O O O O O O Si Si O O O Si O O Si Si O O Si O O O Si Si O O O Si O Si O Si O O O O O Si Si Si O O Si Si O Si O Si O Si O O O Si O O O Si O Hf Hf O O Hf O Hf Hf O O Hf O O Hf O O O O O Hf Hf Hf O O O O O O Hf O Hf O O O Hf O Hf O Hf Hf Hf O O Hf O O O O O O Hf O O O O O O O O Hf O O O Hf Hf O O Hf Hf O O Dy Ra Ra O O Dy Dy Ra O O O O O O O Dy Ra O", "tags": "011100101001001010101011100101000010110010110100011001110010010011011101122211221122222221111111222122221222111221111121211112221121122121222111111111111111111111", "positions_angstrom": [[5.513, 0.102, 5.73], [9.583, 0.825, 10.095], [10.3, 5.717, 12.184], [6.148, 7.326, 10.655], [1.048, 9.253, 6.494], [4.401, 6.578, 8.618], [4.336, 3.496, 9.871], [0.268, 1.223, 5.689], [5.791, 1.186, 12.75], [9.171, 1.807, 7.675], [7.974, 6.078, 5.561], [0.649, 2.517, 12.667], [6.774, 4.021, 6.539], [9.333, 6.546, 8.302], [4.672, 2.099, 10.648], [2.059, 8.61, 8.807], [8.325, 0.371, 12.395], [5.366, 3.629, 8.621], [9.528, 6.664, 9.894], [2.837, 3.448, 9.18], [5.059, 7.722, 9.545], [8.251, 4.642, 6.339], [4.507, 4.57, 11.102], [7.446, 7.893, 12.85], [5.807, 3.831, 13.491], [6.03, 10.327, 8.744], [4.247, 4.987, 6.576], [6.241, 0.092, 10.312], [10.263, 1.562, 8.827], [2.309, 8.574, 10.386], [8.074, 7.434, 7.748], [4.642, 2.486, 6.322], [9.298, 1.867, 6.055], [9.106, 3.44, 5.617], [9.677, 2.609, 12.063], [2.879, 0.58, 6.229], [6.073, 1.478, 11.177], [0.337, 6.238, 10.798], [4.71, 0.629, 8.203], [7.489, 8.835, 5.634], [0.715, 3.286, 14.073], [4.408, 0.924, 6.613], [1.361, 7.477, 11.052], [1.156, 9.852, 12.769], [7.22, 0.104, 7.69], [4.756, 4.8, 12.727], [5.75, 8.758, 8.507], [9.016, 5.047, 7.729], [2.831, 7.26, 6.673], [7.441, 6.923, 16.604], [2.073, 9.883, 11.354], [1.318, 0.357, 6.609], [1.547, 7.996, 7.4], [1.494, 3.666, 10.039], [3.415, 4.847, 13.615], [1.259, 5.236, 9.963], [7.268, 7.373, 6.314], [4.265, 6.544, 6.996], [7.419, 2.306, 10.866], [5.257, 3.793, 7.008], [1.049, 0.831, 8.146], [5.992, 7.654, 12.244], [5.643, 7.14, 6.354], [7.098, 10.354, 6.079], [1.697, 3.074, 11.547], [3.894, 8.342, 10.493], [0.276, 7.023, 7.682], [8.76, 1.477, 11.363], [5.318, 6.33, 12.89], [0.24, 3.003, 9.328], [8.124, 0.929, 5.417], [8.75, 7.667, 16.064], [5.975, 1.675, 19.028], [0.07, 2.026, 23.963], [0.071, 7.281, 23.961], [5.324, 3.18, 24.385], [8.512, 8.882, 15.086], [3.62, 0.758, 20.133], [8.825, 8.431, 24.386], [8.822, 9.866, 22.857], [-0.033, 5.852, 20.254], [8.9, 9.91, 20.772], [1.816, 8.429, 24.387], [7.07, 7.283, 23.966], [7.07, 0.777, 22.377], [3.57, 0.777, 22.374], [1.821, 4.615, 22.864], [5.321, 8.43, 24.394], [8.821, 5.989, 24.335], [5.269, 10.158, 20.729], [-0.106, 10.509, 18.588], [0.44, 5.299, 18.283], [2.357, 3.745, 14.998], [0.815, 6.624, 16.804], [7.139, 0.552, 20.223], [5.468, 4.427, 20.675], [7.074, 3.503, 22.57], [3.571, 6.028, 22.379], [0.074, 6.02, 22.382], [3.469, 2.662, 19.571], [0.072, 3.494, 22.572], [3.57, 7.279, 23.966], [5.318, 0.739, 24.331], [1.82, 9.864, 22.856], [3.498, 2.165, 14.338], [0.071, 8.744, 22.563], [1.824, 5.987, 24.336], [5.322, 4.62, 22.86], [2.085, 7.991, 17.122], [9.599, 8.776, 19.223], [5.133, 2.849, 16.69], [5.32, 9.868, 22.862], [8.825, 4.618, 22.863], [5.159, 3.628, 18.665], [3.71, 4.974, 18.275], [8.875, 4.74, 20.759], [6.702, 7.884, 18.201], [3.626, 0.131, 18.294], [1.819, 3.176, 24.392], [8.47, 7.062, 19.47], [3.571, 3.502, 22.575], [8.598, 1.859, 19.979], [1.68, 4.915, 20.598], [2.052, 3.861, 18.697], [4.92, 0.156, 15.052], [8.82, 0.736, 24.33], [3.572, 8.751, 22.577], [0.07, 0.77, 22.378], [5.836, 7.062, 19.712], [7.409, 9.736, 18.587], [7.07, 6.029, 22.382], [9.776, 6.593, 15.348], [7.058, 5.554, 20.248], [8.821, 3.178, 24.39], [5.319, 5.988, 24.334], [9.736, 8.122, 17.284], [7.071, 2.033, 23.959], [-0.034, 1.086, 20.27], [7.07, 8.751, 22.575], [1.82, 0.734, 24.328], [3.57, 2.029, 23.96], [5.542, 2.31, 14.8], [1.843, 10.461, 20.667], [6.949, 4.561, 18.495], [7.103, 10.064, 13.887], [8.831, 2.964, 17.523], [3.306, 7.469, 19.751], [5.196, 8.941, 12.865], [2.206, 9.395, 13.937], [9.406, 7.285, 13.263], [3.797, 0.252, 13.152], [3.956, 7.405, 15.145], [10.33, 9.052, 12.72], [1.086, 0.975, 13.016], [1.976, 5.612, 15.667], [5.227, 8.618, 17.233], [7.156, 1.321, 15.492], [0.574, 7.723, 19.928], [0.613, 2.617, 19.337], [5.544, 0.299, 17.199], [1.662, 10.631, 16.548], [1.873, 3.031, 16.844]]}, "notes_on_the_results": {"known_limit": "Where our DFT code holds a lanthanide's 4f shell in the core, it uses pslibrary's PAW files with an added f projector. That projector was set by agreement with VASP, so a repeat in VASP isn't wholly independent. "}, "run_times": ["melt and quench of 2 cells with the learned potential PET-MAD, 64 runs (162 atoms): 3,016 to 5,166 s each on 4 vCPUs (AMD EPYC, Intel Xeon).", "r²SCAN relaxation in our DFT code, 126 runs (162 atoms): 286 to 3,027 s each on 16 vCPUs (AMD EPYC, Intel Xeon).", "HSE06 single point in our DFT code, 4 runs (162 atoms): 567 to 840 s each on 16 vCPUs (AMD EPYC)."]}